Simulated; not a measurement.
{"formula": "YNiGe3", "space_group": "Cmmm", "property": "relaxed structure and ground state", "method": {"name": "RPBE", "program": "dft", "in_general": "The crystal is relaxed with density functional theory in a plane-wave PAW code, using RPBE, a GGA functional, with spin. DFT starts from a learned potential's guess (PET-MAD or PET-OMat) where that lies near the starting structure, and from the starting structure too where the guess goes far. A few collinear magnetic orders are tried wherever a moment survives, and the relaxation keeps the starting symmetry unless such an order lowers it. All this is at 0 K, for perfectly ordered crystals, without zero-point energy, spin–orbit coupling, a Hubbard U or long-range dispersion forces."}, "structure": {"cell": {"a": 4.155, "b": 21.856, "c": 4.137}, "sites": [["Y", "4i", 0, 0.1691, 0], ["Ni", "4j", 0, 0.3895, 0.5], ["Ge", "4i", 0, 0.4426, 0], ["Ge", "4j", 0, 0.0576, 0.5], ["Ge", "4j", 0, 0.2834, 0.5]], "relaxed_in": "RPBE", "starting_structure": "a calculated one from the Materials Project", "before_relaxation": {"space_group": "Cmmm", "cell": {"a": 4.066, "b": 21.508, "c": 4.088}, "sites": [["Y", "4i", 0, 0.1687, 0], ["Ni", "4j", 0, 0.39, 0.5], ["Ge", "4i", 0, 0.4427, 0], ["Ge", "4j", 0, 0.0573, 0.5], ["Ge", "4j", 0, 0.2839, 0.5]]}}, "values": {"volume_Å3_per_atom": 18.78, "density_g_per_cm3": 6.46, "formation_energy_eV_per_atom": -0.545, "band_gap_eV": 0.0, "magnetic_order": "none"}, "notes_on_the_results": {"notes": ["Relaxed YNiGe₃: space group Cmmm, 10 atoms in the primitive cell, 18.78 Å³ per atom, 6.46 g/cm³", "Neighbours: Y has 10 Ge at 3.11 to 3.24 Å and 4 Ni at 3.20 Å. Ni has 5 Ge (1 at 2.32, 2 at 2.37 and 2 at 2.38 Å) and 4 Y at 3.20 Å. Ge1 has 2 Ni at 2.37 Å, 1 Ge at 2.51 Å and 2 Y at 3.21 Å [4 more Ge at 2.93 Å]. Ge2 has 2 Ni at 2.38 Å, 1 Ge at 2.52 Å and 2 Y at 3.20 Å [4 more Ge at 2.93 Å]. Ge3 has 1 Ni at 2.32 Å, 2 Ge at 2.54 Å and 6 Y (4 at 3.11 and 2 at 3.24 Å).", "Formation energy: −0.545 eV per atom, from hcp Y (space group P6_3/mmc), ferromagnetic fcc Ni (space group Fm-3m) and Ge (space group Fd-3m).", "Magnetism: no moments. No lower state came from starting with parallel or opposed spins.", "Band gap (RPBE): none, so it is a metal. Its electrons could fill whole bands, but these overlap the next by at least 1.76 eV. The density of states at the Fermi level, averaged over about 0.1 eV, is 0.30 per eV per atom."]}, "run_times": {"this_calculation": ["RPBE single point, 10 runs (10 atoms): from 8 s (243 k-points, light settings) to 24 s (243 k-points, spin-polarised, light settings) on 4 vCPUs (AMD EPYC), summing to 2.1 min.", "RPBE single point, 4 runs (20 atoms, spin-polarised, light settings): from 12 s (98 k-points) to 26 s (100 k-points) on 16 vCPUs, summing to 81 s.", "RPBE relaxation (10 atoms, 243 k-points, 7 steps): 12 s on 16 vCPUs (AMD EPYC).", "RPBE single point with band energies (10 atoms, 240 k-points, bands at 194 k-points): 13 s on 16 vCPUs (AMD EPYC).", "Together these used 37 vCPU-minutes."]}}